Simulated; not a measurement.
{"formula": "RuPdAl2", "space_group": "Fm-3m", "property": "orbital make-up of the electronic states", "method": {"name": "r²SCAN, with Löwdin's projections of the states", "program": "our DFT code", "known_error": "In our tests on 61 crystals, our DFT code and VASP agreed within 0.05 eV on a centre and 1 point on a share nine times in ten, but another choice of orbitals often changes a share by 10 to 60% of itself, and typically moves a centre by 0.1 eV, or by 0.3 for an early metal's d and 0.7 for a metal's p."}, "notes": ["Our DFT code projects the states on free atoms' orbitals, made orthogonal by Löwdin's method, and our own script averages over energy, so counts and shares are approximate.", "A shell's centre is the mean energy of the middle 80% of its filled states, over all its element's atoms, and its marks are the means around their 10% and 90% points. Its count includes its share of the bonds, so a formally empty shell has one too.", "Energies are from the Fermi level, and states are counted down to −12 eV, or −17 for Al 3p. A shell may have gaps between its marks, so its centre is a mean and needn't be a level. Weight in a distant band can pull a mark far out, and the centre too.", "Densities of states are of both spins, and are converged to about 5%, except beside narrow peaks and in dips. Those at the Fermi level are averaged over about 0.1 eV, so beside a steep edge they take in its tail.", "The rest of the states lies in shells that aren't named, such as most elements' outer s, or in no orbital, as between the atoms. Most metals' empty p shells aren't projected on, so their neighbours' counts and shares take in part of that weight."], "values": {"filled_shells": {"Ru 4d": {"electrons_per_atom": 7.8, "centre_eV": -2.76, "lower_mark_eV": -5.8, "upper_mark_eV": -1.3}, "Pd 4d": {"electrons_per_atom": 9.3, "centre_eV": -4.78, "lower_mark_eV": -6.6, "upper_mark_eV": -2.7}, "Al 3p": {"electrons_per_atom": 2.0, "centre_eV": -4.72, "lower_mark_eV": -8.2, "upper_mark_eV": -1.6}}, "states_at_the_fermi_level_per_eV_per_atom": 0.36, "mean_states_per_eV_per_atom_in_ranges_from_the_fermi_level": {"−1.5 to 0 eV": 0.26, "−0.3 to 0 eV": 0.26, "0 to 0.3 eV": 0.39, "0 to 1.5 eV": 0.42}, "shares_at_the_fermi_level_percent": {"Ru 4d": 50, "Al 3p": 22, "Pd 4d": 18, "the rest": 10}, "states_at_the_fermi_level_per_eV_per_atom_of_its_element": {"Ru 4d": 0.71, "Pd 4d": 0.26, "Al 3p": 0.16}}, "structure": {"cell": {"a": 6.005}, "sites": [["Ru", "4a", 0, 0, 0], ["Pd", "4b", 0.5, 0.5, 0.5], ["Al", "8c", 0.25, 0.25, 0.25]], "relaxed_in": "r²SCAN", "starting_structure": "a calculated one from the Alexandria database"}, "ground_state": {"method": "r²SCAN", "program": "our DFT code", "energy_above_hull_meV_per_atom": 56, "magnetic_order": "none"}, "notes_on_the_results": {"notes": ["Within 1.5 eV of the Fermi level the density of states, per eV and atom and averaged over about 0.1 eV, is highest (0.52) at +0.65 eV. Within 1.5 eV of the Fermi level it is lowest (0.12) at −0.40 eV.", "The remaining notes are on the crystal's structure and ground state.", "The crystal lies 56 meV per atom above another structure of this formula, one from Alexandria in space group P4/mmm."]}, "run_times": {"this_property": ["Our DFT code, r²SCAN single point with density of states (4 atoms, 10×10×10 k-mesh, 19×19×19 k-mesh for the density of states): 6 s on 4 vCPUs (AMD EPYC)."]}}